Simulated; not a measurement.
{"formula": "NbVAl2", "space_group": "P4/mmm", "property": "Bader charges", "method": {"name": "r²SCAN, with Bader's analysis of the density", "program": "our DFT code", "known_error": "In our tests on over 100 crystals, our DFT code's and VASP's mean charges of an element differed by 0.01 e in the median, and by about 0.3 e at most, in perchlorates, where our DFT code's match a calculation with all the electrons."}, "notes": ["A Bader charge is not an oxidation state: in a salt it's usually smaller, and in an alloy it also counts how the atoms share the space.", "Our own script averages the atoms' charges, and gives any maximum of the density on a bond between two like atoms of a non-metal or metalloid to those atoms.", "Electrons between the atoms, as in an electride, count as an atom's unless the density has a maximum there.", "The remaining notes are on the crystal's structure and ground state.", "r²SCAN can give a metal moments that are too large, or that the real one lacks, and can choose the wrong order."], "structure": {"cell": {"a": 3.894, "c": 4.108}, "sites": [["Nb", "1a", 0, 0, 0], ["V", "1c", 0.5, 0.5, 0], ["Al", "2e", 0, 0.5, 0.5]], "relaxed_in": "r²SCAN", "starting_structure": "a calculated one from the Alexandria database"}, "values": {"mean_charges_e": {"Nb": -0.23, "V": 0.44, "Al": -0.1}, "mean_basin_volumes_Å3": {"Nb": 19.1, "V": 13.0, "Al": 15.1}}, "ground_state": {"method": "r²SCAN", "program": "our DFT code", "energy_above_hull_meV_per_atom": 76, "magnetic_order": "antiferromagnetic"}, "run_times": {"this_property": ["Our DFT code, r²SCAN single point with Bader charges (8 atoms, 686 k-points, spin-polarised): 84 s on 4 vCPUs (AMD EPYC)."]}}